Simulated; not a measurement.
{"material": "amorphous La₅₇Zr₄₃ oxynitride with 40% N", "family": "amorphous high-κ oxides", "design": {"base": "La", "second": "Zr", "second_percent": 43, "third": null, "third_percent": 0, "fourth": null, "fourth_percent": 0, "nitrogen": 40}, "nominal_atomic_percent": {"La": 23.46, "N": 23.53, "O": 35.3, "Zr": 17.7}, "method": "One cell of this glass, which learned potentials quenched from the melt and DFT then relaxed. One cell's values scatter about the glass's. Springs kept the hot anions from pairing. So fast a quench leaves more disorder than a real glass has, and the composition may really crystallise or unmix. VASP then calculated the cells in r²SCAN+rVV10 at one k-point, without spin. A cell counts as relaxed if no force is over 0.15 eV/Å. A learned potential proposes how the ions follow a strain or a field, and directions in which it slides are pinned. That can leave one cell's modulus a fifth too high. The moduli are Voigt's averages, an upper bound. Neighbours are counted within 1.32 times the cation's usual distance to its three nearest anions, and their means are over the cations. The mean bond length averages each kind of bond's median. The formation energy is from the elements' crystals and molecules, whose runs had their own cutoff and k-meshes, with no correction. The electrons' responses are plain r²SCAN's. The spectrum is of independent electrons on a finer mesh, with the empty bands raised by HSE06's shift. Tauc's line is fitted where α is 30,000 to 200,000 per cm, and no gap is given where it ends well below the cells' lowest transitions. The index is at 633 nm, from ε∞ in a finite field, with that spectrum's dispersion.", "check_against_measurements": {"summary": "Against measurements on dense films and bulk glasses of oxides and oxynitrides, this method's mean error, and its root-mean-square error in a change, were: density 1% low and 5% (45 cases); Young's modulus 18% low and 21% (29 cases); index 1% high and 3% (34 cases); dielectric constant κ 3% low and 37% (76 cases); Tauc gap 13% low and 23% (31 cases, and 1 with no value). Over amorphous materials of all sorts, they were 1% high and 2% for 50 bond lengths, and 1% high and 13% for 53 coordination numbers. No formation energy or thermal conductivity was compared.", "properties": {"density": {"bar": "met", "least_change_taken_as_resolved": "12%"}, "Young's modulus": {"bar": "missed, with an error in a change of 21% (23% among films), against a bar of 11% and 64% for predicting no change", "least_change_taken_as_resolved": "26%"}, "refractive index": {"bar": "missed, with an error in a change of 4.1% among films, against a bar of 3.5% and 19% for predicting no change", "least_change_taken_as_resolved": "7%"}, "dielectric constant κ": {"bar": "missed, with an error in a change of 37% (45% among films), against a bar of 15% and 90% for predicting no change", "least_change_taken_as_resolved": "57%"}, "Tauc gap": {"bar": "missed, with an error in a change of 23%, against a bar of 9% and 39% for predicting no change", "least_change_taken_as_resolved": "26%"}, "mean bond length": {"bar": "missed, with an error in a change of 2.7% among films, against a bar of 2% and 22% for predicting no change", "least_change_taken_as_resolved": "4%"}, "mean coordination number": {"bar": "missed, with an error in a change of 13% (15% among films), against a bar of 10% and 69% for predicting no change", "least_change_taken_as_resolved": "17%"}}}, "known_limit": "In the comparison with measurements, five of nine films with much La or Zr had a calculated κ of 1.6 to 1.8 times the measured one, though two of LaLuO₃ had a third too little. So a rise in κ that comes from adding either may not be real.", "atoms_in_the_cell": {"La": 24, "N": 24, "O": 36, "Zr": 18}, "density_g_per_cm3": 5.679, "youngs_modulus_gpa": 79.608, "mean_coordination": 5.667, "mean_bond_length_angstrom": 2.337, "formation_energy_ev_per_atom": -2.805, "static_dielectric_constant": 24.928, "refractive_index": 2.346, "tauc_gap_ev": 3.243, "bulk_modulus_gpa": 82.32, "shear_modulus_gpa": 29.731, "electronic_dielectric_constant": 5.157, "hse06_gap_between_levels_at_gamma_ev": 3.367, "failures": [], "structure_from_the_learned_potential": {"cubic_cell_side_angstrom": 12.0, "positions_angstrom": {"La": [[2.401, 5.407, 9.021], [1.061, 9.673, 3.765], [2.62, 11.791, 7.066], [2.087, 1.142, 10.65], [5.861, 8.715, 3.496], [5.266, 5.165, 2.768], [11.283, 7.711, 10.153], [9.837, 7.219, 3.492], [8.935, 1.586, 7.126], [3.858, 7.858, 6.139], [5.394, 2.692, 7.493], [6.107, 1.116, 4.346], [1.347, 6.019, 3.559], [7.747, 6.991, 0.441], [7.833, 3.238, 1.102], [11.252, 5.379, 6.533], [1.947, 1.464, 3.242], [3.656, 7.747, 0.643], [8.365, 4.708, 9.539], [8.35, 4.428, 4.712], [2.34, 4.352, 0.374], [7.652, 10.976, 1.04], [11.492, 10.434, 0.74], [6.124, 10.547, 7.249]], "N": [[11.862, 11.831, 10.881], [9.326, 2.846, 3.054], [4.01, 6.026, 10.99], [9.439, 3.308, 11.372], [11.907, 4.693, 1.223], [8.011, 9.818, 6.077], [10.125, 3.588, 7.746], [9.222, 6.742, 5.718], [9.264, 0.682, 9.716], [6.979, 2.885, 5.842], [9.132, 9.198, 11.89], [0.079, 2.747, 10.466], [4.128, 8.84, 10.575], [2.257, 7.787, 8.375], [11.195, 0.678, 7.593], [9.793, 0.37, 5.069], [6.756, 10.901, 10.127], [4.283, 0.527, 2.828], [6.557, 1.219, 0.092], [0.775, 10.216, 8.303], [7.183, 7.528, 10.135], [9.78, 9.475, 8.821], [5.388, 10.015, 0.989], [10.871, 9.523, 5.652]], "O": [[6.789, 0.822, 8.016], [5.978, 2.735, 2.719], [10.706, 10.731, 3.004], [0.993, 4.194, 7.619], [9.705, 0.407, 0.915], [1.327, 6.897, 5.691], [3.444, 3.29, 10.251], [7.052, 4.944, 11.52], [3.3, 9.087, 2.866], [1.061, 8.921, 11.281], [1.196, 0.058, 5.044], [5.27, 8.438, 7.847], [5.092, 6.747, 4.468], [6.647, 3.019, 9.526], [2.141, 9.552, 5.865], [1.827, 1.511, 8.344], [5.022, 9.741, 5.394], [1.234, 3.647, 3.665], [7.868, 5.503, 2.636], [0.696, 5.732, 10.52], [10.919, 5.141, 4.132], [3.083, 5.799, 2.041], [11.746, 1.591, 2.56], [2.641, 2.205, 1.048], [3.387, 11.212, 9.428], [5.163, 5.321, 8.683], [1.584, 11.156, 1.978], [3.773, 0.044, 0.063], [8.223, 8.992, 3.038], [5.705, 7.112, 1.614], [4.786, 3.796, 0.681], [0.016, 7.813, 2.871], [7.905, 11.821, 3.226], [11.214, 7.348, 7.796], [4.579, 0.839, 6.257], [9.859, 6.047, 10.81]], "Zr": [[11.44, 11.602, 5.91], [4.785, 1.758, 1.141], [8.197, 9.357, 10.102], [9.49, 8.508, 6.842], [11.048, 11.193, 9.082], [11.178, 4.493, 11.351], [4.913, 10.657, 10.991], [11.324, 3.618, 2.807], [9.0, 10.406, 4.412], [5.16, 4.352, 10.698], [2.259, 9.387, 9.695], [0.799, 8.536, 7.055], [0.0, 2.598, 8.375], [9.902, 0.886, 2.992], [10.404, 1.432, 11.21], [5.243, 7.325, 9.532], [7.258, 0.988, 10.057], [3.662, 10.897, 1.856]]}}, "structure_relaxed_by_dft": {"cubic_cell_side_angstrom": 11.985, "positions_angstrom": {"La": [[2.455, 5.341, 8.963], [1.12, 9.633, 3.838], [2.645, 11.811, 7.064], [2.059, 1.096, 10.658], [5.872, 8.691, 3.466], [5.282, 5.16, 2.679], [11.372, 7.694, 10.123], [9.853, 7.246, 3.489], [8.893, 1.611, 7.121], [3.866, 7.864, 6.092], [5.378, 2.745, 7.513], [6.034, 1.101, 4.379], [1.36, 6.058, 3.48], [7.789, 6.927, 0.465], [7.864, 3.122, 1.096], [11.237, 5.365, 6.51], [1.875, 1.428, 3.2], [3.65, 7.737, 0.619], [8.36, 4.72, 9.524], [8.269, 4.463, 4.709], [2.306, 4.33, 0.327], [7.728, 10.918, 1.083], [11.555, 10.247, 0.788], [6.149, 10.49, 7.253]], "N": [[11.776, 11.776, 10.99], [9.329, 2.926, 3.153], [4.036, 6.008, 10.942], [9.427, 3.345, 11.336], [11.869, 4.74, 1.198], [8.009, 9.789, 6.059], [10.106, 3.6, 7.763], [9.223, 6.742, 5.709], [9.267, 0.687, 9.747], [6.969, 2.902, 5.875], [9.201, 9.175, 11.876], [0.084, 2.734, 10.456], [4.208, 8.826, 10.56], [2.294, 7.755, 8.365], [11.163, 0.663, 7.655], [9.796, 0.369, 5.092], [6.827, 10.84, 10.175], [4.215, 0.509, 2.869], [6.405, 1.219, 0.024], [0.748, 10.151, 8.392], [7.213, 7.449, 10.1], [9.777, 9.453, 8.783], [5.42, 10.016, 1.031], [10.852, 9.512, 5.559]], "O": [[6.758, 0.786, 8.028], [5.937, 2.71, 2.711], [10.52, 10.787, 2.806], [1.002, 4.17, 7.558], [9.322, 0.806, 0.962], [1.37, 7.026, 5.579], [3.441, 3.26, 10.226], [7.03, 4.89, 11.561], [3.292, 9.026, 2.898], [1.205, 8.856, 11.305], [1.143, 0.076, 5.048], [5.286, 8.386, 7.811], [5.038, 6.697, 4.431], [6.648, 3.01, 9.522], [2.166, 9.626, 5.946], [1.81, 1.502, 8.361], [5.027, 9.773, 5.381], [1.247, 3.658, 3.618], [7.842, 5.516, 2.594], [0.743, 5.698, 10.47], [10.995, 5.225, 4.105], [3.071, 5.796, 1.973], [11.673, 1.621, 2.463], [2.592, 2.168, 0.99], [3.453, 11.182, 9.38], [5.145, 5.268, 8.646], [1.574, 11.106, 2.048], [3.702, 11.951, 0.096], [8.201, 8.99, 2.998], [5.714, 7.124, 1.574], [4.723, 3.78, 0.68], [0.021, 7.897, 2.764], [7.826, 11.82, 3.289], [11.235, 7.33, 7.774], [4.509, 0.934, 6.262], [9.89, 6.078, 10.753]], "Zr": [[11.416, 11.583, 5.965], [4.736, 1.744, 1.156], [8.219, 9.283, 10.101], [9.491, 8.499, 6.814], [10.996, 11.173, 9.152], [11.161, 4.503, 11.306], [4.967, 10.652, 11.022], [11.317, 3.659, 2.794], [8.982, 10.413, 4.399], [5.172, 4.299, 10.702], [2.339, 9.367, 9.684], [0.837, 8.518, 7.086], [0.0, 2.596, 8.37], [9.847, 0.944, 3.02], [10.389, 1.449, 11.249], [5.267, 7.284, 9.51], [7.259, 0.95, 10.045], [3.659, 10.853, 1.886]]}}, "run_times": ["melt and quench on the learned potential PET-MAD-S 1.6 (with VASP's single points, to correct its pressure), 6 runs (102 atoms): 4,625 to 8,087 s each on 4 vCPUs (AMD EPYC, Intel Xeon).", "r²SCAN+rVV10 relaxation in VASP, 6 runs (102 atoms): 1,019 to 2,460 s each on 16 vCPUs (AMD EPYC, Intel Xeon).", "r²SCAN response to a field in VASP, 4 runs (102 atoms): 2,271 to 6,468 s each on 16 vCPUs (AMD EPYC, Intel Xeon).", "r²SCAN+rVV10 force constants in VASP, 4 runs (102 atoms): 1,137 to 1,923 s each on 16 vCPUs (AMD EPYC, Intel Xeon).", "r²SCAN+rVV10 elastic constants in VASP, 6 runs (102 atoms): 1,908 to 3,944 s each on 16 vCPUs (AMD EPYC).", "HSE06 levels in VASP, 4 runs (102 atoms): 407 to 778 s each on 16 vCPUs (AMD EPYC, Intel Xeon).", "r²SCAN optical spectrum in VASP, 4 runs (102 atoms): 1,554 to 2,158 s each on 16 vCPUs (AMD EPYC).", "a step, with no result: 9,407 s on 16 vCPUs (AMD EPYC)."]}